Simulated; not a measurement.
{"formula": "Fe2Ni2PdPt2", "space_group": "C2/m", "property": "magnetic moments under pressure", "method": {"name": "r²SCAN, from cells of slightly less and more volume with the shape and atoms relaxed, at 0 K", "program": "dft", "known_error": "In our tests of r²SCAN on three strongly magnetic metals, the net moment's fall with pressure was within 12% of the measured one in two of them, but three times too small in YFe₂, and in 29 crystals whose d ln m/d ln V was 1 or more, another meta-GGA found no magnetic order in half, and typically differed by a factor of two in the rest."}, "notes": ["The values leave out spin–orbit coupling.", "The remaining notes are on the crystal's structure and ground state.", "r²SCAN puts the magnetic metals Cr, Fe and Co too low in energy beside many of their compounds, so one that has been made can seem unstable, most of all where that element is among its competing phases.", "r²SCAN can give a metal moments that are too large, or that the real one lacks, and can choose the wrong order."], "values": {"log_moment_slope_with_log_volume": 0.49, "hydrostatic_bulk_modulus_GPa": 206}, "structure": {"cell": {"a": 8.288, "b": 3.783, "c": 5.936, "beta": 98.39}, "sites": [["Fe", "4i", 0.1395, 0, 0.4241], ["Ni", "4i", 0.2909, 0, 0.8495], ["Pd", "2a", 0, 0, 0], ["Pt", "4i", 0.4171, 0, 0.2866]], "relaxed_in": "r²SCAN", "starting_structure": "a calculated one from the Alexandria database"}, "ground_state": {"method": "r²SCAN", "program": "dft", "energy_above_hull_meV_per_atom": 75, "magnetic_order": "ferromagnetic"}, "notes_on_the_results": {"notes": ["With 2% less and more volume (steps of 0.02 in ln V), and the shape and atoms relaxed, in the same magnetic order, the pressure changes by +4.33 and −3.91 GPa, which is a bulk modulus of 206 GPa. Each 1% of volume changes a by 0.39%, b by 0.32% and c by 0.27%, and the angles too.", "The integral of the spin density's size, which is 1.42 μB per atom, changes by −0.98% when squeezed and by +0.98% when stretched, so d ln m/d ln V is 0.49. The net moment changes by −0.073 and +0.074 μB per formula unit."]}, "run_times": {"this_property": ["r²SCAN relaxation in a fixed cell, 9 runs (7 atoms, 980 k-points, spin-polarised): from 18 s to 52 s (both of those: 2 steps) on 16 vCPUs, summing to 5.0 min."]}}